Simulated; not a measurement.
{"formula": "LaRu3B2", "space_group": "P6/mmm", "property": "phonon-limited electrical resistivity", "method": {"name": "Harmonic phonons and their coupling to the electrons by linear response in r²SCAN, without spin–orbit coupling, and then the Boltzmann equation, whose result our own script scales to the converged plasma energy", "program": "dft", "known_error": "In our tests it gave 0.35 to 1.6 times the measured resistivities of 37 compounds, and typically 0.85 times."}, "notes": ["The mesh of phonons stands for a supercell 11 Å wide. The electrons' smearing of 0.4 eV, with which the phonons were calculated, can hide a weak charge-density wave. For the sums over the Fermi surface, the phonons and their coupling were interpolated onto a much denser mesh.", "The resistivity that is given without an axis is the inverse of the conductivity's mean over directions, the mean free path is a mean too, and the plasma energy a root mean square.", "In our tests on 20 superconductors, λ in r²SCAN was typically 1.5 times the value inferred from experiment."], "caution": "Some of these results are doubtful; see the notes after them.", "structure": {"cell": {"a": 5.582, "c": 3.018}, "sites": [["La", "1a", 0, 0, 0], ["Ru", "3g", 0.5, 0, 0.5], ["B", "2c", "1/3", "2/3", 0]], "relaxed_in": "r²SCAN", "starting_structure": "a measured one from the Crystallography Open Database"}, "values": {"resistivity_300K_microohm_cm": 37, "resistivity_by_axis_300K_microohm_cm": {"a": 44, "c": 27}, "resistivity_rise_300K_percent_per_K": 0.37, "resistivity_77K_microohm_cm": 6.2, "resistivity_of_8nm_wire_along_best_of_three_axes_300K_microohm_cm": 33, "current_weighted_mean_free_path_300K_nm": 3.2, "drude_lifetime_300K_fs": 6.5, "electronic_thermal_conductivity_by_wiedemann_franz_300K_W_per_m_K": 20, "plasma_energy_eV": 4.5, "plasma_energy_by_axis_eV": {"a": 4.2, "c": 5.2}, "root_mean_square_fermi_speed_1e6_m_per_s": 0.42, "states_of_both_spins_at_fermi_level_per_eV_per_atom": 0.61, "electron_phonon_coupling_lambda": 0.68, "transport_electron_phonon_coupling": 0.72, "phonon_energy_below_which_half_of_the_transport_coupling_lies_meV": 16, "phonon_energy_below_which_half_of_the_resistivity_at_77K_lies_meV": 10}, "ground_state": {"method": "r²SCAN", "program": "dft", "energy_above_hull_meV_per_atom": 50, "magnetic_order": "none"}, "notes_on_the_results": {"notes": ["In μΩ cm, the resistivity is 1207 times the transport coupling, λ_tr, over the square of the plasma energy in eV, times 0.93 for how fully 300 K excites the phonons, and times 0.93 for the rest: the current favours the states that scatter least, and the bands change within kT of the Fermi level. The rise with temperature and the value at 77 K are by Ziman's formula, which at 77 K lay 10 to 80% above the full Boltzmann equation in our tests.", "The wire is a square one along c, the best of three directions at right angles, whose walls scatter every electron diffusely. Wires in other directions may differ: in our two tests on cubic metals, they gave up to 7% more in NiAl, and about twice as much in ReO₃.", "The mean free path isn't scaled to the converged plasma energy, and its convergence with the mesh for the Fermi surface wasn't checked. With an eighth of the points on the mesh for the Fermi surface, the resistivity comes out within 1%, and the wire's differs by 1%. The full mesh's density of states is within 3% of the converged one. The phonons' own mesh wasn't refined."]}, "run_times": {"this_property": ["r²SCAN single point, 2 runs (6 atoms): 5 s (128 k-points) and 10 s (1,296 k-points) on 4 vCPUs (AMD EPYC).", "r²SCAN relaxation (6 atoms, 588 k-points, 4 steps): 10 s on 4 vCPUs (AMD EPYC).", "r²SCAN DFPT electron–phonon coupling with its ground state, Boltzmann resistivity and Eliashberg equations (6 atoms, 432 k-points, 16-point q-mesh, 8,192-point fine k- and q-mesh): 7.9 min on 16 vCPUs (AMD EPYC).", "Together these used 2.1 vCPU-hours."]}}